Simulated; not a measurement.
{"formula": "Mg2CrTiN4", "space_group": "P2/m", "property": "plasma frequency and Fermi velocity", "method": {"name": "r²SCAN", "program": "The DFT code and BoltzTraP2 26.3.1", "known_error": "In our tests on 28 metals, its plasma frequencies missed the measured ones by 13% in the median and were mostly too high, most of all in the magnets Fe and FeSn, at 1.7 and 2.6 times the measured."}, "notes": ["BoltzTraP2 interpolated the bands from 1921 irreducible k-points. The sums over the Fermi surface are at 300 K, without spin–orbit coupling. The plasma frequency is Drude's, unscreened. All electrons are taken to have one mean free path λ, which isn't calculated. Correlations that make electrons heavier are left out.", "These are the figures of the magnetic order that is given, and can change much with that order.", "The remaining notes are on the crystal's structure and ground state.", "r²SCAN can give a metal moments that are too large, or that the real one lacks, and can choose the wrong order."], "caution": "The crystal's structure or ground state is in some doubt; see the notes after the results.", "structure": {"cell": {"a": 5.102, "b": 2.987, "c": 5.253, "beta": 108.97}, "sites": [["Mg", "1a", 0, 0, 0], ["Mg", "1e", 0.5, 0.5, 0], ["Cr", "1f", 0, 0.5, 0.5], ["Ti", "1g", 0.5, 0, 0.5], ["N", "2m", 0.2395, 0, 0.7267], ["N", "2n", 0.2547, 0.5, 0.2696]], "relaxed_in": "r²SCAN", "starting_structure": "a calculated one from the Alexandria database"}, "values": {"plasma_frequency_eV": 1.64, "rms_fermi_velocity_1e5_m_per_s": 2.68, "resistivity_times_mean_free_path_1e-16_ohm_m2": 51.6, "lowest_plasma_frequency_eV": 0.74, "highest_plasma_frequency_eV": 2.12, "resistivity_times_mean_free_path_along_best_axis_1e-16_ohm_m2": 31.2, "resistivity_times_mean_free_path_along_worst_axis_1e-16_ohm_m2": 229, "spin_polarisation_of_current_percent": 100}, "ground_state": {"method": "r²SCAN", "program": "dft", "energy_above_hull_meV_per_atom": 24, "magnetic_order": "ferromagnetic", "kind_of_order_is_decided_in_this_method": false}, "notes_on_the_results": {"notes": ["The plasma frequency is 2.12 eV along b, 1.75 at 3° from a and 0.74 at 3° from the normal to the ab plane, with a root mean square of 1.64.", "The resistivity times λ is 31.2 × 10⁻¹⁶ Ω m² along b, 46.1 along a and 229 normal to the ab plane, with a harmonic mean of 51.6.", "The mean plasma frequency is 1.64 eV for the majority spin and 0.01 eV for the minority spin, which add in squares. In these sums the two spins have 0.14 and 0.00 states per eV and atom. With one relaxation time, the current's spin polarisation is 100%, in favour of the majority spin.", "The remaining notes are on the crystal's structure and ground state.", "The magnetic order is undecided, since the lowest states are too close to rank with confidence.", "Without a U, r²SCAN may turn an insulating nitride with moments into a metal: in our tests HSE06 opened a gap of over 0.3 eV in 12 of 40 such metals."]}, "run_times": {"this_property": ["r²SCAN single point with band energies, 6 runs (8 atoms, 1,152 k-points, spin-polarised): from 13 s (bands at 275 k-points) to 28 s (bands at 320 k-points) on 16 vCPUs, summing to 1.9 min.", "BoltzTraP2, band interpolation and Boltzmann transport, 3 runs (8 atoms, 7 bands): from 5 s (275 irreducible k-points) to 23 s (1,921 irreducible k-points) on 4 vCPUs (AMD EPYC), summing to 33 s.", "Together these used 33 vCPU-minutes."]}}